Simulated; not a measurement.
{"formula": "HfFeIr4Zn2", "space_group": "P4/mmm", "property": "electric field gradients and quadrupole couplings", "method": {"name": "r²SCAN", "program": "dft", "known_error": "These runs use the DFT code's usual PAW data, as the ground state did."}, "notes": ["The gradients are for atoms at rest. Vzz is the tensor's principal value of largest size. A coupling is the size of eQVzz/h, for the isotope's tabulated quadrupole moment Q (Stone, IAEA, INDC(NDS)-0833, 2021). A site's number counts its element's sites in the structure's order.", "Spin–orbit coupling is left out, which can move the gradients at and beside Hf and Ir. In our tests it moved some heavy elements' by next to nothing, and Bi's in Bi₂Se₃ by over half.", "The gradients are those of the magnetic state, whose order, uneven filling of the orbitals or slight distortion can give a site a gradient or an asymmetry that the structure's symmetry forbids. Where it makes a site's atoms differ, the largest is given. An NQR line leaves out the hyperfine field of that order, which would split it.", "The remaining notes are on the crystal's structure and ground state.", "r²SCAN puts the magnetic metals Cr, Fe and Co too low in energy beside many of their compounds, so one that has been made can seem unstable, most of all where that element is among its competing phases.", "r²SCAN can give a metal moments that are too large, or that the real one lacks, and can choose the wrong order."], "caution": "Some of these results are doubtful; see the notes after them.", "structure": {"cell": {"a": 4.323, "c": 6.172}, "sites": [["Hf", "1a", 0, 0, 0], ["Fe", "1d", 0.5, 0.5, 0.5], ["Ir", "4i", 0, 0.5, 0.2637], ["Zn", "1b", 0, 0, 0.5], ["Zn", "1c", 0.5, 0.5, 0]], "relaxed_in": "r²SCAN", "starting_structure": "a calculated one from the Open Quantum Materials Database"}, "values": {"sites": {"Hf": {"Vzz_1e21_V_per_m2": -0.73, "asymmetry": 0.0, "isotope": "177Hf", "quadrupole_coupling_size_MHz": 59.7, "highest_NQR_line_MHz": 12.8}, "Fe": {"Vzz_1e21_V_per_m2": 0.17, "asymmetry": 0.0}, "Ir": {"Vzz_1e21_V_per_m2": -2.92, "asymmetry": 0.74, "Vzz_axis": "at right angles to c", "isotope": "191Ir", "quadrupole_coupling_size_MHz": 57.7, "highest_NQR_line_MHz": 31.4}, "Zn1": {"Vzz_1e21_V_per_m2": -0.39, "asymmetry": 0.0, "isotope": "67Zn", "quadrupole_coupling_size_MHz": 1.16, "highest_NQR_line_MHz": 0.347}, "Zn2": {"Vzz_1e21_V_per_m2": 0.53, "asymmetry": 0.0, "isotope": "67Zn", "quadrupole_coupling_size_MHz": 1.57, "highest_NQR_line_MHz": 0.472}}}, "ground_state": {"method": "r²SCAN", "program": "dft", "energy_above_hull_meV_per_atom": 22, "magnetic_order": "ferromagnetic"}, "notes_on_the_results": {"notes": ["By Löwdin's projections in the DFT code, Ir's d orbitals hold 8.23 electrons, and dxy + dx²−y² − (dxz + dyz)/2 − dz² is 0.00, with z along the axis of Vzz. These counts move charge from anions to cations, so they compare only between sites with like neighbours, and to about 0.03 electron. A positive imbalance makes Vzz more positive, but uneven p orbitals, which aren't counted, often outweigh it.", "The gradient at Ir is less sure than the known error says.", "At Hf, Fe, Zn1 and Zn2, a coarser mesh of k-points may change the gradient by up to a quarter, or by 0.04 × 10²¹ V/m² where it is small."]}, "run_times": {"this_property": ["r²SCAN single point with electric field gradients (8 atoms, 3,528 k-points, spin-polarised): 41 s on 16 vCPUs (Intel Xeon).", "r²SCAN single point with electric field gradients on a coarser k-mesh as a check (8 atoms, 1,694 k-points, spin-polarised): 69 s on 4 vCPUs (Intel Xeon).", "r²SCAN single point (8 atoms, 768 k-points, spin-polarised): 79 s on 4 vCPUs (AMD EPYC).", "Together these used 21 vCPU-minutes."]}}